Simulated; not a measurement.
{"formula": "Sc2ZrPdCu2Al3", "space_group": "Amm2", "property": "orbital make-up of the electronic states", "method": {"name": "r²SCAN, with Löwdin's projections of the states", "program": "our DFT code", "known_error": "In our tests on 61 crystals, our DFT code and VASP agreed within 0.05 eV on a centre and 1 point on a share nine times in ten, but another choice of orbitals often changes a share by 10 to 60% of itself, and typically moves a centre by 0.1 eV, or by 0.3 for an early metal's d and 0.7 for a metal's p."}, "notes": ["Our DFT code projects the states on free atoms' orbitals, made orthogonal by Löwdin's method, and our own script averages over energy, so counts and shares are approximate.", "A shell's centre is the mean energy of the middle 80% of its filled states, over all its element's atoms, and its marks are the means around their 10% and 90% points. Its count includes its share of the bonds, so a formally empty shell has one too.", "Energies are from the Fermi level, and states are counted down to −12 eV, or −17 for Sc 3d, Zr 4d and Al 3p. A shell may have gaps between its marks, so its centre is a mean and needn't be a level. Weight in a distant band can pull a mark far out, and the centre too.", "Densities of states are of both spins, and are converged to about 5%, except beside narrow peaks and in dips. Those at the Fermi level are averaged over about 0.1 eV, so beside a steep edge they take in its tail.", "The rest of the states lies in shells that aren't named, such as most elements' outer s, or in no orbital, as between the atoms. Most metals' empty p shells aren't projected on, so their neighbours' counts and shares take in part of that weight.", "The d shell of Sc is wide enough to take in part of the neighbours' states, so its weight in the filled states and at the Fermi level can be too high."], "values": {"filled_shells": {"Sc 3d": {"electrons_per_atom": 1.8, "centre_eV": -1.67, "lower_mark_eV": -4.7, "upper_mark_eV": -0.2}, "Zr 4d": {"electrons_per_atom": 3.2, "centre_eV": -1.72, "lower_mark_eV": -4.7, "upper_mark_eV": -0.2}, "Pd 4d": {"electrons_per_atom": 9.2, "centre_eV": -4.05, "lower_mark_eV": -5.3, "upper_mark_eV": -2.7}, "Cu 3d": {"electrons_per_atom": 9.6, "centre_eV": -3.42, "lower_mark_eV": -3.9, "upper_mark_eV": -2.8}, "Al 3p": {"electrons_per_atom": 2.5, "centre_eV": -2.75, "lower_mark_eV": -6.1, "upper_mark_eV": -0.4}}, "states_at_the_fermi_level_per_eV_per_atom": 0.68, "mean_states_per_eV_per_atom_in_ranges_from_the_fermi_level": {"−1.5 to 0 eV": 0.66, "−0.3 to 0 eV": 0.83, "0 to 0.3 eV": 0.56, "0 to 1.5 eV": 0.47}, "shares_at_the_fermi_level_percent": {"Sc 3d": 33, "Al 3p": 23, "Zr 4d": 21, "Cu 3d": 5, "Pd 4d": 3, "the rest": 16}, "states_at_the_fermi_level_per_eV_per_atom_of_its_element": {"Sc 3d": 0.99, "Zr 4d": 1.29, "Pd 4d": 0.17, "Cu 3d": 0.14, "Al 3p": 0.47}}, "structure": {"cell": {"a": 4.092, "b": 11.395, "c": 6.548}, "sites": [["Sc", "4d", 0, 0.2114, 0], ["Zr", "2a", 0, 0, 0.3683], ["Pd", "2a", 0, 0, 0.7968], ["Cu", "4e", 0.5, 0.167, 0.2908], ["Al", "2b", 0.5, 0, 0.0393], ["Al", "4e", 0.5, 0.1223, 0.6653]], "relaxed_in": "r²SCAN", "starting_structure": "a calculated one from the Open Quantum Materials Database"}, "ground_state": {"method": "r²SCAN", "program": "our DFT code", "energy_above_hull_meV_per_atom": 20, "magnetic_order": "none"}, "notes_on_the_results": {"notes": ["Within 1.5 eV of the Fermi level the density of states, per eV and atom and averaged over about 0.1 eV, is highest (0.88) at −0.15 eV. It stays above half of that from −1.18 to +0.42 eV. Within 1.5 eV of the Fermi level it is lowest (0.24) at +0.70 eV."]}, "run_times": {"this_property": ["Our DFT code, r²SCAN single point with density of states (9 atoms, 324 k-points, 2,304-point k-mesh for the density of states): 35 s on 16 vCPUs (AMD EPYC)."]}}